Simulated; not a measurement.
{"material": "amorphous SiO₂/largely crystalline HfO₂ with an oxide layer of 50% Dy and 50% P", "family": "dipole layers between amorphous silica and largely crystalline hafnia", "design": {"dopant": "Dy", "codopant": "P", "share": 50}, "added_cations_1e14_per_cm2": {"Dy": 3.63, "P": 3.63}, "method": "Learned potentials made this structure. NEP89 quenched the two films, and PET-MAD relaxed them, and then, with every mass set to 25 u, melted the middle of the stack at 5000 K, held it at 3200 K for 4.5 ps, cooled it to 1400 K in 9 ps and then to 100 K, and relaxed it. r²SCAN in our DFT code at 500 eV (PAW, Γ point, dipole correction) then relaxed it for up to 12 steps, towards 0.12 eV/Å. Atoms tagged 0 stayed where the potentials put them, and those tagged 2 moved as one body. The undoped stacks' and crystalline oxides' values were calculated beforehand in our DFT code, with the same PAW files. A threshold shift is the vacuum step of a blank, which is the same stack with a layer of HfO₂, less this stack's. The learned potential is poor for open 4f shells, so it melted Y in place of Dy, and only the DFT relaxation tells the two apart. There Dy is trivalent, with its 4f electrons held in the core, so their levels are left out of the gap. In trials with P alone, no chain of bonds joined the silica to the hafnia in 3 of 16 cells. The shift of such a cell is that of two separate faces with the oxide between them, and not of a bonded gate stack.", "check_against_measurements": "This method missed its check: for six elements, differences between mean shifts were 0.32 V off, where 0.25 was allowed and predicting no change gives 0.44. That supports a large change's direction, and not its size. The other quantities are unchecked. Measured with Dy alone, in other stacks: about −0.25 V from a 1 nm cap, of which an unknown share reached the interface (Van Elshocht et al., Journal of Vacuum Science and Technology B 27, 209, 2009). No measured shift was compared for P.", "limits": "There is no silicon channel, gate metal or fixed charge, and the layer was put at the interface by hand. The potentials have no explicit long-range electrostatics. PET-MAD's energies favour large dipoles more than r²SCAN's do, so it probably exaggerates differences between layers. The slab's free faces can set its gap. The melt's height is fixed by an assumed volume for each oxide, which the added thickness mostly repeats.", "note": "This is one small glass. Its step scatters from glass to glass by 0.6 to 1.2 V, depending on the layer, so only the mean of many is a prediction. A state's shares are as our DFT code divides it among the atoms, and another division would give other shares.", "caution": "Some of these results are doubtful; see the notes after them.", "zero_of_the_shifts": "The blank only adds HfO₂ to HfO₂, which should shift nothing, yet its vacuum step lies 0.26 ± 0.05 V from that of the stack with no layer, for an unknown cause. So the zero of these shifts is unsure by about that much, and those from the blank were mostly more negative than the measured ones. This layer's mean shift is negative from the blank and positive from the stack with no layer, so the calculation doesn't show which way it moves a threshold.", "threshold_shift_of_all_cells_V": {"mean": -0.204, "standard_error": 0.08, "cells": 128, "mean_from_the_stack_with_no_layer": 0.061}, "r2SCAN": {"vacuum_step_hafnia_less_silica_eV": -2.405, "slab_gap_eV": 3.648, "highest_filled_state_shares": {"O": 0.95, "Si": 0.03, "Hf": 0.0, "P": 0.0, "Dy": 0.02}, "lowest_empty_state_shares": {"O": 0.4, "Si": 0.0, "Hf": 0.6, "P": 0.0, "Dy": 0.0}, "threshold_shift_V": 0.482, "largest_force_left_eV_per_angstrom": 0.085, "dopants": {"Dy": {"effective_coordination_number": 4.43, "oxygen_bond_angstrom": 2.199, "share_of_its_oxygens_on_Si": 0.33, "share_of_its_oxygens_on_Hf": 0.33}, "P": {"effective_coordination_number": 3.95, "oxygen_bond_angstrom": 1.536, "share_of_its_oxygens_on_Si": 0.19, "share_of_its_oxygens_on_Hf": 0.44}}, "Si_O_Si_bridges": 44, "oxygens_on_one_Si": 8, "O_O_bonds": 0}, "structure_from_the_learned_potentials": {"cell_angstrom": [10.5, 10.5, 30.0], "elements": "O O O O O Si O Si O O O O Si O Si O Si O Si O O O O Si O Si Si Si O Si O O O Si O Si Si O Si Si O O Si O O Si O Si O O O O O O O Si Si O O O O Si O O O O O O Si O O Si O O O O Hf O Hf Hf Hf Hf O O O O O O O Hf O O O O O O Hf O Hf Hf O O O O O O Hf O O O O Hf O Hf O O O Hf O Hf O O O O Hf O O O O O Hf Hf Hf O O Hf Hf O O Hf O Hf Hf Hf O P P O Dy O O Dy O P O O O O O O O O O O Dy P Dy O", "tags": "111010001010100110011111111010010001111111010010001100111010000001000010112111222221212221211121221211112122112121212222221122122212111112112112111111111111111111111111", "positions_angstrom": [[3.481, 2.139, 9.906], [2.248, 7.875, 10.074], [6.231, 5.884, 11.541], [7.817, 4.798, 8.123], [9.676, 4.858, 13.017], [1.522, 1.25, 6.373], [5.402, 3.393, 7.866], [4.64, 0.647, 6.504], [6.56, 0.398, 12.817], [2.52, 8.545, 5.552], [4.322, 4.746, 9.921], [1.077, 5.396, 6.853], [4.227, 0.74, 9.511], [9.558, 6.74, 8.084], [8.636, 4.002, 6.967], [9.827, 0.988, 9.834], [3.793, 7.747, 12.933], [3.071, 0.876, 6.258], [10.462, 2.067, 8.726], [6.657, 8.656, 11.326], [2.204, 8.216, 12.823], [7.555, 6.933, 9.592], [4.522, 9.18, 12.631], [9.655, 5.862, 11.793], [1.502, 1.165, 11.348], [1.357, 8.035, 11.433], [5.742, 9.875, 11.87], [1.106, 8.886, 6.27], [7.349, 4.317, 16.17], [4.436, 5.568, 5.871], [0.708, 10.421, 5.81], [0.852, 3.049, 9.683], [4.964, 9.688, 5.87], [10.241, 6.297, 6.665], [1.336, 2.779, 5.767], [6.722, 1.152, 14.234], [4.689, 5.395, 11.375], [3.05, 2.392, 13.849], [2.972, 3.809, 13.127], [0.096, 0.395, 11.197], [3.847, 6.728, 11.637], [9.329, 5.153, 10.337], [2.011, 4.146, 6.399], [0.344, 9.306, 11.174], [1.316, 8.785, 7.896], [4.153, 4.334, 8.351], [2.252, 3.705, 11.675], [5.995, 3.208, 6.342], [0.04, 7.7, 5.887], [4.352, 5.691, 7.492], [0.527, 6.678, 11.596], [10.082, 10.426, 15.051], [7.597, 3.036, 6.236], [9.241, 5.176, 5.998], [3.003, 10.206, 9.418], [2.049, 2.518, 10.629], [7.188, 7.155, 11.144], [9.753, 3.099, 7.708], [9.715, 4.962, 16.65], [5.626, 4.54, 5.477], [3.855, 8.33, 7.791], [4.02, 8.399, 6.162], [4.667, 7.1, 5.426], [5.421, 1.825, 5.738], [1.115, 1.322, 7.918], [5.278, 0.298, 10.629], [2.792, 3.655, 7.752], [5.012, 0.698, 8.088], [2.661, 8.774, 8.814], [3.067, 4.83, 5.357], [4.489, 4.397, 12.687], [8.626, 5.834, 9.053], [5.765, 0.266, 21.021], [4.314, 2.643, 19.417], [2.236, 2.012, 24.641], [2.302, 3.079, 20.79], [3.904, 9.245, 20.513], [3.786, 7.877, 18.833], [7.485, 8.409, 24.214], [2.234, 5.823, 23.119], [0.485, 8.41, 24.217], [0.486, 3.159, 24.216], [7.486, 6.936, 22.826], [9.236, 0.319, 21.024], [0.484, 9.661, 22.632], [10.319, 10.488, 18.732], [0.486, 1.688, 22.827], [5.736, 7.264, 24.64], [0.486, 4.411, 22.634], [5.725, 7.498, 18.288], [9.233, 9.703, 24.588], [5.737, 6.367, 16.813], [2.403, 5.652, 20.922], [0.511, 7.96, 18.483], [9.234, 2.012, 24.64], [9.202, 3.087, 20.807], [3.986, 8.409, 24.218], [7.484, 1.687, 22.826], [5.735, 1.191, 19.21], [5.734, 5.823, 23.118], [8.132, 5.05, 18.564], [2.072, 0.349, 20.845], [9.126, 5.665, 20.954], [2.116, 0.803, 17.277], [2.235, 7.263, 24.643], [5.729, 8.29, 20.427], [5.734, 0.574, 23.116], [9.235, 7.262, 24.642], [7.534, 0.143, 19.031], [9.357, 8.242, 20.668], [3.983, 4.409, 22.635], [0.422, 9.542, 20.46], [7.484, 9.66, 22.631], [2.125, 6.767, 19.141], [3.983, 9.659, 22.633], [5.753, 5.212, 20.877], [2.232, 9.704, 24.591], [2.234, 0.574, 23.117], [0.485, 6.937, 22.827], [9.235, 0.574, 23.115], [5.735, 2.013, 24.641], [5.734, 4.455, 24.593], [5.71, 2.285, 14.653], [0.5, 5.431, 19.188], [7.485, 3.159, 24.217], [3.985, 1.687, 22.828], [3.749, 5.185, 18.691], [3.985, 6.936, 22.83], [7.483, 4.41, 22.633], [2.232, 4.454, 24.594], [7.576, 4.333, 20.529], [9.235, 5.823, 23.118], [7.52, 9.28, 20.506], [8.488, 6.976, 12.081], [7.038, 2.643, 19.673], [2.429, 1.654, 19.152], [3.925, 4.273, 20.557], [9.234, 4.452, 24.59], [2.054, 8.273, 20.606], [9.065, 1.622, 19.332], [5.735, 9.705, 24.59], [0.516, 3.978, 20.555], [9.404, 6.779, 19.228], [3.985, 3.158, 24.218], [2.191, 4.844, 14.069], [5.506, 10.299, 16.326], [3.094, 4.681, 17.326], [6.699, 10.385, 15.346], [0.246, 4.411, 14.725], [4.185, 10.244, 15.614], [7.684, 7.764, 18.864], [3.675, 1.966, 15.762], [2.205, 5.886, 17.046], [9.756, 1.098, 14.122], [4.111, 4.283, 16.245], [4.493, 7.0, 14.161], [5.51, 1.135, 17.151], [0.172, 2.257, 14.427], [0.489, 2.37, 19.281], [8.774, 2.801, 17.617], [9.769, 0.683, 12.608], [3.943, 0.123, 19.127], [5.809, 9.178, 17.293], [2.391, 3.344, 17.592], [5.591, 5.311, 14.995], [8.464, 4.248, 17.173], [0.692, 9.872, 16.902], [8.302, 1.62, 14.333]]}, "structure_after_r2SCAN": {"cell_angstrom": [10.5, 10.5, 30.0], "elements": "O O O O O Si O Si O O O O Si O Si O Si O Si O O O O Si O Si Si Si O Si O O O Si O Si Si O Si Si O O Si O O Si O Si O O O O O O O Si Si O O O O Si O O O O O O Si O O Si O O O O Hf O Hf Hf Hf Hf O O O O O O O Hf O O O O O O Hf O Hf Hf O O O O O O Hf O O O O Hf O Hf O O O Hf O Hf O O O O Hf O O O O O Hf Hf Hf O O Hf Hf O O Hf O Hf Hf Hf O P P O Dy O O Dy O P O O O O O O O O O O Dy P Dy O", "tags": "111010001010100110011111111010010001111111010010001100111010000001000010112111222221212221211121221211112122112121212222221122122212111112112112111111111111111111111111", "positions_angstrom": [[3.471, 2.177, 9.859], [2.233, 7.885, 10.075], [6.278, 5.874, 11.569], [7.817, 4.798, 8.123], [9.676, 4.974, 13.085], [1.522, 1.25, 6.373], [5.402, 3.393, 7.866], [4.64, 0.647, 6.504], [6.711, 0.401, 12.636], [2.52, 8.545, 5.552], [4.355, 4.774, 9.906], [1.077, 5.396, 6.853], [4.202, 0.767, 9.484], [9.558, 6.74, 8.084], [8.636, 4.002, 6.967], [9.82, 1.0, 9.819], [3.851, 7.823, 12.876], [3.071, 0.876, 6.258], [10.462, 2.067, 8.726], [6.606, 8.647, 11.213], [2.256, 8.256, 12.789], [7.526, 6.914, 9.56], [4.568, 9.265, 12.602], [9.655, 5.927, 11.814], [1.509, 1.238, 11.317], [1.36, 8.084, 11.431], [5.776, 9.907, 11.775], [1.106, 8.886, 6.27], [7.321, 4.245, 15.798], [4.436, 5.568, 5.871], [0.708, 10.421, 5.81], [0.828, 3.085, 9.643], [4.964, 9.688, 5.87], [10.241, 6.297, 6.665], [1.336, 2.779, 5.767], [6.715, 1.138, 14.065], [4.721, 5.461, 11.327], [2.939, 2.432, 13.608], [2.89, 3.89, 12.986], [0.108, 0.46, 11.178], [3.958, 6.846, 11.551], [9.323, 5.196, 10.369], [2.011, 4.146, 6.399], [0.364, 9.373, 11.221], [1.316, 8.785, 7.896], [4.153, 4.334, 8.351], [2.225, 3.845, 11.518], [5.995, 3.208, 6.342], [0.04, 7.7, 5.887], [4.352, 5.691, 7.492], [0.525, 6.74, 11.626], [10.038, 10.484, 14.894], [7.597, 3.036, 6.236], [9.241, 5.176, 5.998], [2.995, 10.212, 9.42], [2.042, 2.578, 10.567], [7.189, 7.166, 11.107], [9.753, 3.099, 7.708], [9.46, 5.265, 16.59], [5.626, 4.54, 5.477], [3.855, 8.33, 7.791], [4.02, 8.399, 6.162], [4.667, 7.1, 5.426], [5.421, 1.825, 5.738], [1.115, 1.322, 7.918], [5.268, 0.36, 10.593], [2.792, 3.655, 7.752], [5.012, 0.698, 8.088], [2.661, 8.774, 8.814], [3.067, 4.83, 5.357], [4.431, 4.469, 12.625], [8.626, 5.834, 9.053], [5.639, 0.117, 20.688], [4.179, 2.497, 19.074], [2.088, 1.835, 24.299], [2.167, 2.923, 20.463], [3.758, 9.069, 20.181], [3.645, 7.707, 18.523], [7.337, 8.232, 23.872], [2.086, 5.646, 22.777], [0.337, 8.233, 23.875], [0.337, 2.982, 23.874], [7.338, 6.759, 22.484], [9.09, 0.164, 20.67], [0.336, 9.484, 22.29], [10.196, 10.333, 18.387], [0.338, 1.511, 22.484], [5.588, 7.087, 24.298], [0.338, 4.234, 22.292], [5.6, 7.373, 17.993], [9.085, 9.526, 24.246], [5.624, 6.11, 16.651], [2.267, 5.498, 20.601], [0.38, 7.788, 18.117], [9.086, 1.835, 24.298], [9.053, 2.921, 20.468], [3.838, 8.232, 23.875], [7.336, 1.51, 22.484], [5.606, 1.042, 18.89], [5.586, 5.646, 22.776], [7.798, 4.972, 18.294], [1.934, 0.178, 20.521], [8.962, 5.501, 20.596], [2.026, 0.634, 16.983], [2.087, 7.086, 24.3], [5.601, 8.141, 20.107], [5.586, 0.397, 22.774], [9.087, 7.085, 24.3], [7.406, -0.0, 18.674], [9.241, 8.07, 20.294], [3.835, 4.232, 22.293], [0.273, 9.38, 20.118], [7.336, 9.483, 22.288], [1.97, 6.613, 18.818], [3.835, 9.482, 22.291], [5.594, 5.047, 20.561], [2.084, 9.527, 24.248], [2.086, 0.397, 22.775], [0.337, 6.76, 22.485], [9.087, 0.397, 22.773], [5.587, 1.836, 24.299], [5.586, 4.278, 24.25], [5.61, 2.197, 14.435], [0.368, 5.264, 18.894], [7.337, 2.982, 23.875], [3.837, 1.51, 22.485], [3.517, 5.024, 18.352], [3.836, 6.759, 22.488], [7.335, 4.233, 22.291], [2.084, 4.277, 24.251], [7.419, 4.166, 20.209], [9.087, 5.646, 22.776], [7.416, 9.128, 20.145], [8.496, 7.065, 12.044], [6.925, 2.492, 19.286], [2.303, 1.48, 18.833], [3.772, 4.122, 20.214], [9.086, 4.275, 24.248], [1.896, 8.106, 20.269], [8.936, 1.492, 18.97], [5.587, 9.528, 24.248], [0.369, 3.803, 20.232], [9.248, 6.598, 18.817], [3.837, 2.982, 23.876], [2.131, 4.919, 13.935], [5.392, 10.169, 15.995], [2.933, 4.51, 16.972], [6.647, 10.309, 15.103], [0.264, 4.519, 14.793], [4.095, 10.142, 15.248], [7.559, 7.675, 18.525], [3.55, 1.838, 15.475], [1.981, 5.661, 16.66], [9.713, 1.216, 14.05], [4.006, 4.143, 15.949], [4.516, 7.047, 14.098], [5.364, 0.978, 16.86], [0.107, 2.371, 14.422], [0.367, 2.197, 18.968], [8.783, 2.88, 17.336], [9.749, 0.852, 12.535], [3.814, -0.046, 18.818], [5.649, 9.003, 16.918], [2.236, 3.164, 17.201], [5.526, 5.216, 14.743], [8.305, 4.284, 16.923], [0.623, 9.679, 16.596], [8.252, 1.681, 14.289]]}, "notes_on_the_results": {"known_limit": "Where our DFT code holds a lanthanide's 4f shell in the core, it uses pslibrary's PAW files with an added f projector. That projector was set by agreement with VASP, so a repeat in VASP isn't wholly independent. "}, "run_times": ["melt and quench of 2 cells with the learned potential PET-MAD, 64 runs (168 atoms): 2,572 to 6,268 s each on 4 vCPUs (AMD EPYC, Intel Xeon).", "r²SCAN relaxation in our DFT code, 128 runs (168 atoms): 143 to 1,090 s each on 16 vCPUs (AMD EPYC, Intel Xeon).", "HSE06 single point in our DFT code, 4 runs (168 atoms): 658 to 1,428 s each on 16 vCPUs (AMD EPYC, Intel Xeon)."]}